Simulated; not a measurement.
{"material": "amorphous SiO₂/largely crystalline HfO₂ with an oxide layer of 75% Sr and 25% V", "family": "dipole layers between amorphous silica and largely crystalline hafnia", "design": {"dopant": "V", "codopant": "Sr", "share": 75}, "added_cations_1e14_per_cm2": {"Sr": 5.44, "V": 1.81}, "method": "Learned potentials made this structure. NEP89 quenched the two films, and PET-MAD relaxed them, and then, with every mass set to 25 u, melted the middle of the stack at 5000 K, held it at 3200 K for 4.5 ps, cooled it to 1400 K in 9 ps and then to 100 K, and relaxed it. r²SCAN at 500 eV (PAW, Γ point, dipole correction) then relaxed it for up to 12 steps, towards 0.12 eV/Å. Atoms tagged 0 stayed where the potentials put them, and those tagged 2 moved as one body. The undoped stacks' and crystalline oxides' values were calculated beforehand in the DFT code, with the same PAW files. A threshold shift is the vacuum step of a blank, which is the same stack with a layer of HfO₂, less this stack's.", "check_against_measurements": "This method missed its check: for six elements, differences between mean shifts were 0.32 V off, where 0.25 was allowed and predicting no change gives 0.44. That supports a large change's direction, and not its size. The other quantities are unchecked. Measured with Sr alone, in other stacks: the most negative of five caps of unknown dose (Kirsch et al., Applied Physics Letters, 2008), whose shifts were 0.25 to 0.6 V in size (Sivasubramani et al., VLSI Symposium 2007). No measured shift was compared for V.", "limits": "There is no silicon channel, gate metal or fixed charge, and the layer was put at the interface by hand. The potentials have no explicit long-range electrostatics. PET-MAD's energies favour large dipoles more than r²SCAN's do, so it probably exaggerates differences between layers. The slab's free faces can set its gap. The melt's height is fixed by an assumed volume for each oxide, which the added thickness mostly repeats.", "note": "This is one small glass. Its step scatters from glass to glass by 0.6 to 1.2 V, depending on the layer, so only the mean of many is a prediction. A state's shares are as the DFT code divides it among the atoms, and another division would give other shares.", "zero_of_the_shifts": "The blank only adds HfO₂ to HfO₂, which should shift nothing, yet its vacuum step lies 0.26 ± 0.05 V from that of the stack with no layer, for an unknown cause. So the zero of these shifts is unsure by about that much, and those from the blank were mostly more negative than the measured ones.", "threshold_shift_of_all_cells_V": {"mean": -0.966, "standard_error": 0.083, "cells": 128, "mean_from_the_stack_with_no_layer": -0.702}, "r2SCAN": {"vacuum_step_hafnia_less_silica_eV": -0.322, "slab_gap_eV": 2.593, "highest_filled_state_shares": {"O": 0.95, "Si": 0.0, "Hf": 0.05, "Sr": 0.0, "V": 0.0}, "lowest_empty_state_shares": {"O": 0.27, "Si": 0.0, "Hf": 0.02, "Sr": 0.01, "V": 0.69}, "threshold_shift_V": -1.304, "largest_force_left_eV_per_angstrom": 0.105, "dopants": {"Sr": {"effective_coordination_number": 5.28, "oxygen_bond_angstrom": 2.553, "share_of_its_oxygens_on_Si": 0.46, "share_of_its_oxygens_on_Hf": 0.46}, "V": {"effective_coordination_number": 3.89, "oxygen_bond_angstrom": 1.73, "share_of_its_oxygens_on_Si": 0.33, "share_of_its_oxygens_on_Hf": 0.33}}, "Si_O_Si_bridges": 43, "oxygens_on_one_Si": 10, "O_O_bonds": 0}, "structure_from_the_learned_potentials": {"cell_angstrom": [10.5, 10.5, 30.0], "elements": "O Si O O O O O O O O O O O Si Si Si O O Si Si O O O O Si Si O Si Si O Si O Si O O O O Si O Si Si O O O Si O O O O O Si O O O O O O O Si O Si O Si O O Si Si Si Si O O O O Hf O O O Hf O O O Hf O O Hf O O Hf Hf O O Hf O O O O Hf O O O O Hf Hf O Hf O Hf Hf O Hf O O O Hf O O Hf O O Hf O O O Hf Hf O Hf O O O O Hf Hf O O Hf O O O O O Hf O O Sr Sr O V O Sr V O O O O O O Sr Sr O O Sr O", "tags": "1001100011101111001100100000111001101100011111010110100111100001110011001211212221112211222111111221212222212112122211212211211122122112211122211111111111111111111", "positions_angstrom": [[7.842, 1.822, 14.955], [8.002, 7.991, 6.378], [7.133, 3.147, 7.749], [7.873, 6.564, 9.885], [2.601, 5.502, 11.22], [8.863, 3.274, 5.842], [6.727, 7.056, 5.992], [1.797, 2.548, 8.828], [1.813, 10.247, 14.779], [4.547, 8.384, 14.179], [5.812, 9.977, 12.488], [3.029, 1.208, 6.914], [0.71, 7.162, 10.962], [6.711, 2.801, 11.274], [0.955, 5.511, 11.285], [4.695, 0.6, 12.171], [7.755, 9.486, 5.717], [6.931, 1.698, 5.492], [6.043, 8.668, 13.495], [2.402, 1.108, 14.17], [6.109, 5.636, 8.124], [7.339, 0.576, 7.853], [1.499, 1.546, 12.834], [2.779, 5.827, 8.73], [5.842, 5.8, 6.537], [6.678, 1.872, 8.62], [9.803, 2.257, 8.297], [6.895, 0.259, 6.294], [3.295, 9.444, 9.828], [4.582, 5.941, 15.508], [8.273, 8.609, 15.603], [10.271, 7.116, 8.51], [10.006, 3.238, 6.979], [0.578, 9.712, 11.907], [6.763, 4.282, 10.571], [5.298, 10.439, 6.296], [6.994, 9.302, 14.722], [0.297, 0.839, 12.055], [10.113, 4.796, 7.424], [2.876, 5.554, 7.13], [8.895, 7.682, 9.168], [7.264, 1.841, 10.102], [9.387, 0.898, 12.864], [3.729, 0.033, 10.961], [8.669, 2.139, 13.602], [0.309, 5.358, 12.726], [8.03, 8.326, 7.963], [5.064, 6.039, 10.35], [1.516, 6.285, 6.545], [5.343, 2.074, 11.748], [0.532, 8.736, 10.574], [4.183, 9.732, 8.462], [7.729, 2.964, 12.525], [0.881, 2.665, 6.33], [4.234, 6.1, 6.407], [9.463, 8.84, 10.132], [3.904, 0.914, 13.54], [1.653, 9.426, 9.6], [3.496, 6.322, 10.13], [3.01, 3.944, 6.937], [10.464, 6.344, 7.086], [6.355, 4.455, 5.722], [4.367, 0.51, 7.5], [0.363, 4.28, 10.261], [0.093, 1.614, 10.661], [6.486, 5.654, 9.705], [2.219, 2.569, 7.248], [7.271, 3.165, 6.136], [0.355, 2.754, 9.558], [3.506, 7.929, 10.323], [9.401, 7.14, 6.08], [5.075, 1.674, 8.402], [7.299, 9.885, 20.556], [9.051, 10.012, 24.08], [3.797, 4.612, 20.648], [9.141, 9.612, 18.832], [5.551, 8.549, 22.686], [9.016, 5.755, 20.387], [2.051, 0.772, 22.5], [2.052, 3.297, 22.688], [7.301, 0.806, 24.455], [7.371, 8.419, 19.081], [5.479, 1.824, 18.811], [0.311, 7.149, 20.882], [7.3, 7.43, 22.976], [3.799, 6.057, 24.447], [2.141, 6.89, 15.011], [3.768, 3.181, 19.229], [2.051, 10.014, 24.081], [3.802, 8.864, 24.507], [9.049, 0.766, 22.497], [5.537, 0.458, 20.318], [8.97, 4.356, 18.873], [0.34, 1.939, 20.798], [2.014, 1.863, 18.777], [7.304, 7.168, 20.803], [7.296, 3.138, 19.206], [3.801, 0.806, 24.451], [2.051, 8.547, 22.689], [5.621, 9.634, 18.682], [5.552, 6.023, 22.495], [2.056, 5.766, 20.35], [3.801, 2.182, 22.98], [9.051, 3.292, 22.691], [5.551, 4.766, 24.076], [7.298, 3.616, 24.506], [3.799, 7.433, 22.978], [0.245, 3.222, 19.124], [7.3, 8.864, 24.503], [3.782, 8.379, 18.961], [7.241, 4.637, 20.634], [0.302, 3.613, 24.506], [9.115, 7.109, 18.911], [5.552, 10.015, 24.08], [9.052, 8.543, 22.688], [0.298, 6.054, 24.456], [9.064, 0.485, 20.396], [3.817, 7.164, 20.755], [9.054, 6.016, 22.495], [2.022, 0.515, 20.317], [2.045, 6.021, 22.497], [3.802, 3.616, 24.506], [2.08, 4.337, 18.783], [0.29, 8.4, 19.292], [0.3, 7.427, 22.981], [3.762, 9.881, 20.411], [5.532, 5.78, 20.386], [6.672, 7.381, 12.857], [0.302, 8.863, 24.508], [7.3, 6.057, 24.447], [7.39, 2.888, 17.114], [2.05, 4.765, 24.079], [7.3, 2.179, 22.981], [0.326, 9.868, 20.712], [5.504, 4.353, 18.764], [0.301, 2.178, 22.98], [5.551, 3.298, 22.686], [1.864, 9.66, 18.666], [0.3, 4.654, 20.572], [7.256, 1.888, 20.824], [5.554, 0.772, 22.499], [9.051, 4.764, 24.08], [0.299, 0.804, 24.452], [3.762, 1.91, 20.81], [0.489, 8.415, 14.148], [8.308, 5.722, 13.176], [1.996, 7.162, 18.903], [3.733, 7.366, 15.392], [3.814, 8.19, 16.907], [6.479, 5.832, 16.886], [8.717, 3.262, 16.026], [8.892, 7.369, 14.796], [9.429, 9.704, 15.856], [5.599, 7.088, 18.842], [10.239, 3.108, 16.866], [7.432, 8.242, 16.982], [9.701, 3.19, 14.249], [6.509, 0.492, 16.61], [0.772, 0.639, 16.758], [8.349, 4.832, 15.662], [2.286, 2.272, 15.257], [1.312, 4.394, 14.835], [9.071, 1.837, 18.942]]}, "structure_after_r2SCAN": {"cell_angstrom": [10.5, 10.5, 30.0], "elements": "O Si O O O O O O O O O O O Si Si Si O O Si Si O O O O Si Si O Si Si O Si O Si O O O O Si O Si Si O O O Si O O O O O Si O O O O O O O Si O Si O Si O O Si Si Si Si O O O O Hf O O O Hf O O O Hf O O Hf O O Hf Hf O O Hf O O O O Hf O O O O Hf Hf O Hf O Hf Hf O Hf O O O Hf O O Hf O O Hf O O O Hf Hf O Hf O O O O Hf Hf O O Hf O O O O O Hf O O Sr Sr O V O Sr V O O O O O O Sr Sr O O Sr O", "tags": "1001100011101111001100100000111001101100011111010110100111100001110011001211212221112211222111111221212222212112122211212211211122122112211122211111111111111111111", "positions_angstrom": [[7.765, 1.718, 14.87], [8.002, 7.991, 6.378], [7.133, 3.147, 7.749], [7.873, 6.567, 9.872], [2.586, 5.482, 11.224], [8.863, 3.274, 5.842], [6.727, 7.056, 5.992], [1.797, 2.548, 8.828], [1.856, 10.214, 14.691], [4.702, 8.504, 14.077], [5.866, 10.083, 12.309], [3.029, 1.208, 6.914], [0.692, 7.116, 10.945], [6.72, 2.811, 11.254], [0.939, 5.477, 11.297], [4.69, 0.655, 12.076], [7.755, 9.486, 5.717], [6.931, 1.698, 5.492], [6.152, 8.786, 13.313], [2.428, 1.082, 14.095], [6.109, 5.636, 8.124], [7.339, 0.576, 7.853], [1.498, 1.509, 12.782], [2.779, 5.827, 8.73], [5.842, 5.8, 6.537], [6.678, 1.872, 8.62], [9.803, 2.257, 8.297], [6.895, 0.259, 6.294], [3.286, 9.425, 9.815], [4.872, 6.217, 15.608], [8.234, 8.759, 15.528], [10.271, 7.116, 8.51], [10.006, 3.238, 6.979], [0.624, 9.644, 11.911], [6.804, 4.299, 10.574], [5.298, 10.439, 6.296], [7.142, 9.464, 14.465], [0.3, 0.768, 12.026], [10.113, 4.796, 7.424], [2.876, 5.554, 7.13], [8.895, 7.682, 9.168], [7.278, 1.847, 10.09], [9.361, 0.78, 12.782], [3.681, 0.053, 10.923], [8.66, 2.014, 13.55], [0.28, 5.347, 12.738], [8.03, 8.326, 7.963], [5.049, 5.991, 10.35], [1.516, 6.285, 6.545], [5.298, 2.142, 11.655], [0.541, 8.692, 10.573], [4.183, 9.732, 8.462], [7.742, 2.902, 12.497], [0.881, 2.665, 6.33], [4.234, 6.1, 6.407], [9.472, 8.828, 10.137], [3.944, 0.929, 13.482], [1.649, 9.372, 9.573], [3.486, 6.304, 10.141], [3.01, 3.944, 6.937], [10.464, 6.344, 7.086], [6.355, 4.455, 5.722], [4.367, 0.51, 7.5], [0.352, 4.232, 10.287], [0.113, 1.533, 10.622], [6.486, 5.66, 9.705], [2.219, 2.569, 7.248], [7.271, 3.165, 6.136], [0.354, 2.718, 9.565], [3.523, 7.916, 10.329], [9.401, 7.14, 6.08], [5.075, 1.674, 8.402], [7.016, 10.063, 20.421], [8.776, 10.159, 23.901], [3.529, 4.774, 20.459], [8.875, 9.782, 18.712], [5.275, 8.695, 22.507], [8.742, 5.918, 20.195], [1.776, 0.918, 22.321], [1.776, 3.444, 22.509], [7.026, 0.952, 24.276], [7.08, 8.638, 18.964], [5.194, 1.986, 18.621], [0.018, 7.301, 20.673], [7.025, 7.577, 22.797], [3.524, 6.203, 24.268], [2.354, 6.812, 14.824], [3.519, 3.352, 19.048], [1.776, 10.16, 23.902], [3.527, 9.011, 24.328], [8.774, 0.913, 22.318], [5.254, 0.645, 20.157], [8.665, 4.558, 18.62], [0.084, 2.08, 20.628], [1.752, 2.017, 18.615], [7.052, 7.331, 20.636], [7.01, 3.286, 19.033], [3.526, 0.953, 24.272], [1.776, 8.693, 22.51], [5.345, 9.817, 18.528], [5.276, 6.169, 22.316], [1.784, 5.917, 20.152], [3.525, 2.328, 22.802], [8.775, 3.438, 22.512], [5.276, 4.912, 23.898], [7.022, 3.763, 24.327], [3.524, 7.579, 22.799], [-0.02, 3.359, 18.953], [7.024, 9.011, 24.324], [3.531, 8.533, 18.804], [6.994, 4.791, 20.458], [0.027, 3.76, 24.327], [8.793, 7.261, 18.674], [5.276, 10.162, 23.901], [8.777, 8.69, 22.509], [0.023, 6.201, 24.277], [8.805, 0.648, 20.244], [3.55, 7.31, 20.552], [8.779, 6.162, 22.316], [1.765, 0.669, 20.16], [1.77, 6.167, 22.318], [3.526, 3.762, 24.327], [1.819, 4.501, 18.583], [0.019, 8.569, 19.108], [0.025, 7.573, 22.802], [3.497, 10.028, 20.25], [5.281, 5.936, 20.189], [6.773, 7.525, 12.612], [0.026, 9.01, 24.329], [7.025, 6.204, 24.268], [7.198, 2.91, 16.938], [1.775, 4.911, 23.9], [7.024, 2.325, 22.802], [0.079, 10.012, 20.54], [5.272, 4.51, 18.601], [0.026, 2.325, 22.801], [5.275, 3.445, 22.507], [1.622, 9.806, 18.501], [0.015, 4.81, 20.362], [6.954, 2.054, 20.649], [5.278, 0.919, 22.32], [8.776, 4.91, 23.901], [0.023, 0.95, 24.273], [3.501, 2.066, 20.629], [0.532, 8.317, 14.22], [8.25, 5.784, 13.093], [1.731, 7.312, 18.7], [3.862, 7.476, 15.297], [3.653, 8.422, 16.727], [6.939, 6.076, 16.847], [8.555, 3.173, 15.904], [8.71, 7.326, 14.94], [9.557, 9.645, 15.755], [5.393, 7.266, 18.662], [10.087, 3.142, 16.773], [7.225, 8.634, 16.826], [9.755, 2.961, 14.225], [5.973, 0.477, 16.343], [0.73, 0.735, 16.611], [8.21, 4.686, 15.325], [2.343, 2.25, 15.187], [1.225, 4.336, 14.849], [8.798, 2.033, 18.835]]}, "run_times": ["melt and quench of 2 cells with the learned potential PET-MAD, 64 runs (163 atoms): 2,560 to 5,248 s each on 4 vCPUs (AMD EPYC, Intel Xeon).", "r²SCAN relaxation, 128 runs (163 atoms): 107 to 1,574 s each on 16 vCPUs (AMD EPYC, Intel Xeon).", "HSE06 single point, 4 runs (163 atoms): 439 to 1,027 s each on 16 vCPUs (AMD EPYC, Intel Xeon)."]}